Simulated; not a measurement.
{"formula": "Mo5FeRh6", "space_group": "Immm", "property": "altermagnetism and spin splitting", "method": {"name": "r²SCAN", "program": "dft", "known_error": "Its classing of a given order agreed with a second analysis for all 137 antiferromagnets in our tests, so it is as sure as the calculated order and structure."}, "notes": ["The remaining notes are on the crystal's structure and ground state.", "r²SCAN puts the magnetic metals Cr, Fe and Co too low in energy beside many of their compounds, so one that has been made can seem unstable, most of all where that element is among its competing phases.", "r²SCAN can give a metal moments that are too large, or that the real one lacks, and can choose the wrong order."], "structure": {"cell": {"a": 3.855, "b": 7.689, "c": 11.556}, "sites": [["Mo", "2a", 0, 0, 0], ["Mo", "4i", 0, 0, 0.3318], ["Mo", "4j", 0.5, 0, 0.1659], ["Fe", "2d", 0.5, 0, 0.5], ["Rh", "4h", 0, 0.2452, 0.5], ["Rh", "8l", 0, 0.2511, 0.1669]], "relaxed_in": "r²SCAN", "starting_structure": "a calculated one from the Alexandria database"}, "values": {"is_altermagnet": false, "largest_spin_moment_within_a_sphere_μB": 3.04}, "ground_state": {"method": "r²SCAN", "program": "dft", "energy_above_hull_meV_per_atom": 49, "magnetic_order": "antiferromagnetic"}, "notes_on_the_results": {"notes": ["In the calculated order, spins are parallel out to 3.86 Å, and opposed in all of the Fe–Fe pairs at 7.20 Å and in none at 7.69 Å. The real crystal's pattern can be another.", "It isn't an altermagnet, since a translation takes one spin's atoms to the other's, which makes the two spins' bands the same at every k-point. None of the orders that were searched is one."]}}